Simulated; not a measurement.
{"film": "amorphous InGaZnO₄ (cooled at 270 K/ps)", "defect": "one or two trapped holes", "series": "Trapped holes in amorphous InGaZnO₄ (cooled at 270 K/ps), from site to site", "method": "Plane-wave PAW DFT in our DFT code, at the one k-point (¼, ¼, ¼) and at the film's own fixed lattice. r²SCAN found the structures, with the middle of a smooth cutoff at 330 eV in the searches and then at 540 eV. HSE06, DD-PBE0 and HISS are single points at those structures, at 510 eV. DD-PBE0 has 1/ε∞ = 0.279 of exact exchange, by the film's calculated ε∞, and HISS is a double range-separated hybrid. An even number of electrons was relaxed without spin, and then tested for a lower magnetic state in r²SCAN, but not in the hybrids. \"HSE06, relaxed\" is no single point, but has each structure converged again in HSE06. At each charge DFT relaxed starting structures about the site. Where a first round of those gave a form of the wanted sort, with an even number of electrons, a learned potential proposed more. The lowest form of that sort was taken, which needn't be the lowest in the cell. Where hops were searched, it then settled, step by step, into any lower minimum that it reaches with its charge kept, either over less than 0.2 eV or, if that minimum is no hop away, by a way no higher than its lowest hop. The film wasn't annealed about it. No atom comes or goes, and charge 0 is the perfect film. At +2 two O are bonded, as a peroxide. The first starts lay within about 3.5 Å of the chosen O, and were followed wherever they relaxed to. At +1 one hole is trapped, within 4.2 Å of the chosen O, and may lie on other atoms. A single hole counts as trapped if two atoms have at least 0.45 of its spin in r²SCAN, by Hirshfeld's moments. r²SCAN tends to spread a hole, and to distort the film too little about it. It may find none where a hybrid would, and the hybrids' single points may bind one too weakly. That, or a missed form, would make the correlation energy U too low. So a hole was also relaxed in HSE06 directly, with the metals pushed back from one O near the defect, and the spin set there. It began from r²SCAN's lowest minimum, or from the form with no hole, and r²SCAN's starts may include its result. In \"HSE06, relaxed\", levels and comparisons between sites take the lower of the two forms, unless that hole went over 4.2 Å away. Where it's over 0.1 eV the lower, those comparisons leave out the other methods' values that involve this charge, as a film's means always do. They leave out those values in every method where HSE06's hole didn't stay at the defect, and r²SCAN's lies over 0.2 eV above one that spread or went elsewhere. A formation energy has the Fermi level at the same method's conduction edge and has Kumagai and Oba's correction for a charge's images. A level (q/q′) is the Fermi level at which those charges' lowest forms tie. Unless they say otherwise, levels are counted from the same method's conduction edge in the perfect cell, with its atoms at rest, so a positive one is in the band. The valence edge is that cell's highest filled level, and a level under it means that the holes would rather be in the band. Two charges' forms may lie at different places, and what is calculated from both then includes the energy of that move. The edges are from a 2×2×2 mesh through Γ. Electrons that spread over more than a quarter of the atoms are the band's, and give no value. Atoms' charges and spins, lengths and harmonic wavenumbers are r²SCAN's, the last with all but the defect's own atoms held. A free energy adds the ideal gases, those atoms' modes and an O₂'s spin states, less the chosen O's three modes for each O of the film that those atoms include or replace, and no other change in the film's vibrations or edges. To see whether the glass itself had relaxed, each of r²SCAN's forms was undone and relaxed, which can miss a gain. A form one hop away wasn't, and may include one. It's the end of a hop that was recorded, and others may end lower. In, Ga and Zn count as bonded to O, F or N within 2.65, 2.35 and 2.5 Å, and to Cl within 0.35 more. Two anions are bonded within 2.1 Å, or 2.3 with Cl. A metal's count of O leaves out an added O₂. Its bond to O is broken or made if it passes that length by 0.15 Å on both sides. Coordinates are in Å from the middle of the defect's anions, or from the O that has most of a lone hole, as are a form's distances to the chosen site and to other forms. The film's change leaves out any atom that is added or taken out, with its bonds.", "film's_making": "The film is modelled by 8 cubic, periodic and stoichiometric cells of 168 atoms, with no surface and no hydrogen of their own. A learned potential cooled each from a melt, at 270 K/ps from 1,900 to 700 K, at no pressure. r²SCAN relaxed the cells to zero pressure, though a cube keeps a shear stress of about 1 GPa, and aged them: it put a vacancy (neutral, and +2) or a proton at each O, or a hydride beside each metal atom, relaxed, undid that and relaxed again, and kept any form that was over 0.04 eV lower with no O–O or metal–metal bond. A wider search can still find lower ones. A sputtered or ALD film isn't made so, and its structure may differ.", "known_errors": "At 30 sites of ten such defects in three compositions, r²SCAN's search was repeated with up to twice the starts and other random shakes. Of their 55 forms, 51 kept their energy within 0.05 eV. The other four differed by 0.3 to 0.5 eV (20 to 35% of r²SCAN's mean gap), two each way, so a search can miss a lower form. In cells four times as large, relaxed again in r²SCAN at the lower cutoff and with no new search, 55 formation energies moved by 0.13 eV, and 39 levels by 0.12 (root mean squares; both about 9% of that gap). Those of charged added O, of two holes and of two trapped electrons moved by up to 0.5. One lone hole spread further there. At the same structures, 16 r²SCAN levels differed in VASP by 0.04 eV, and 47 formation energies by 0.08 (root mean squares; 3 and 6% of that gap). From each method's conduction edge, 27 two-electron levels of added O, and of N, F or Cl in an O's place, lay on average 0.60 eV higher in r²SCAN than in the RPA with G₀W₀'s edge, and 0.42 higher in HSE06 (20 and 14% of G₀W₀'s gap). DD-PBE0's and HISS's differed from the RPA's by 2 and 4% of it (root mean squares).", "lab_check": "No energy or level of this defect in an amorphous film was compared with a measurement, so those and their trends with composition are unchecked. We found no sound measured energy of a peroxide of In, Ga or Zn. In crystals, the enthalpies of making Li₂O₂, SrO₂ and BaO₂ from their metals' oxides and O₂ were compared with measured ones, at 298 K and with r²SCAN's harmonic modes. HSE06's were too high by 0.29 eV for each added O (a root mean square; 49% of their size), which misses our bar of 0.2 eV, DD-PBE0's by 49%, HISS's by 41% and r²SCAN's by 27%. HSE06's changes between metals were off by 17% of the measured changes, within our bar of 50%. In crystalline β-Ga₂O₃ a spin resonance is put down to a hole that traps itself on one O, though that is disputed. r²SCAN's search found none there, which is a miss. HSE06's direct relaxation was added after that, and so doesn't count, but traps one, with its level 0.14 eV (3% of the gap) over the valence edge. HSE06's gap of amorphous InGaZnO₄ is 21% under measured ones, and DD-PBE0's and HISS's are 8 to 9% over.", "cell": {"atoms": "In24 Ga24 Zn24 O96", "side_Å": 12.9, "film's_density_g/cm³": 5.75}, "site": "cell 7, site 83, an O that was chosen for having the largest share of its cell's highest filled level in r²SCAN", "that_O_in_the_perfect_film": {"its_metals_(and_how_many_O_each_has)": "Ga at 1.82 Å (5 O), Zn at 1.86 Å (4 O), In at 2.24 Å (6 O)", "Bader_charge_e": -1.29, "electron's_potential_energy_over_the_mean_at_O_eV": 0.6, "atoms_within_3.5_Å_of_it_xyz": "O 0.00 0.00 0.00; Ga -1.49 -0.77 -0.71; Zn 1.57 -0.28 -0.96; In -0.84 0.98 1.83; O -2.17 -0.85 1.19; O 0.17 -0.61 2.79; O -2.76 0.64 -0.95; O -1.31 -0.88 -2.66; O 0.56 3.00 -0.83; O 1.62 1.14 -2.49; O -1.48 -2.79 -0.62; O 3.11 0.78 -0.30; Zn -1.14 -1.98 2.34; O -1.49 2.83 0.91; Zn -1.44 2.98 -1.00; Ga 2.34 2.40 -0.97"}, "cell's_gap_eV": {"r²SCAN": 1.48, "HSE06": 2.6, "DD-PBE0": 3.58, "HISS": 3.5, "HSE06, relaxed": 2.66}, "calculated_static_permittivity_in_the_correction": 12.3, "charges": [{"charge": "+2", "starting_structures": "46, of which 3 shared their charge with a band, or had no bond to hold it", "it_is": "a peroxide ion", "bonds": ["O–O at 1.507 Å"], "its_anions": [{"atom": "O", "its_metals_(and_how_many_O_each_has)": "Zn at 1.99 Å (4 O), In at 2.19 Å (6 O), Zn at 2.21 Å (6 O)", "Bader_charge_e": -0.7}, {"atom": "O", "its_metals_(and_how_many_O_each_has)": "Ga at 1.86 Å (4 O), Zn at 1.96 Å (6 O)", "Bader_charge_e": -0.72}], "from_the_chosen_site_Å": 3.23, "film's_change": {"furthest_move": "O by 1.64 Å", "move_over_0.5_Å": "1 O and 1 Zn", "bonds_broken": "2 Ga–O", "bonds_made": "2 Zn–O"}, "atoms_within_3.5_Å_xyz": "O -0.52 -0.27 0.47; O 0.52 0.27 -0.47; Zn -1.03 0.08 -1.65; Ga 1.90 0.78 0.68; Zn -1.69 0.97 1.50; In 0.43 -2.03 1.35; O 1.75 -0.46 2.00; O -1.44 -2.10 -1.56; O -1.62 2.54 0.34; O 1.42 2.45 1.18; O 1.28 -2.85 -0.53; O -0.96 1.82 -2.71; O -3.11 0.35 -1.46; O -1.12 -1.64 2.86", "its_own_atoms'_wavenumbers_cm⁻¹": [845, 624, 469, 304, 212, 183], "formation_energy_eV": {"r²SCAN": 3.46, "HSE06": 3.8, "DD-PBE0": 4.63, "HISS": 4.64, "HSE06, relaxed": 3.82}, "of_which_the_images'_correction_in_r²SCAN_eV": 0.45}, {"charge": "+1", "starting_structures": "12, of which 12 spread the hole over many atoms", "no_form_in_r²SCAN": "r²SCAN found none here.", "the_hole_as_it_relaxed_in_HSE06_directly,_with_that_method's_lengths_and_spins": {"atoms_with_at_least_0.1_of_the_hole's_spin": [{"atom": "O", "its_metals_(and_how_many_O_each_has)": "Zn at 1.92 Å (4 O), Ga at 1.93 Å (5 O), In at 2.56 Å (6 O)", "spin": 0.8}], "from_the_chosen_site_Å": 0.08, "from_the_other_charges'_forms_Å": {"+2": 3.3}, "film's_change": {"furthest_move": "In by 0.25 Å"}, "formation_energy_eV": {"HSE06, relaxed": 2.3}}}], "levels_from_the_conduction_edge_eV": {"(+2/0)": {"r²SCAN": -1.73, "HSE06": -1.9, "DD-PBE0": -2.31, "HISS": -2.32, "HSE06, relaxed": -1.91}, "(+2/+1)": {"HSE06, relaxed": -1.52}, "(+1/0)": {"HSE06, relaxed": -2.3}}, "those_levels_over_the_valence_edge_eV": {"(+2/0)": {"r²SCAN": -0.25, "HSE06": 0.7, "DD-PBE0": 1.26, "HISS": 1.18, "HSE06, relaxed": 0.75}, "(+2/+1)": {"HSE06, relaxed": 1.14}, "(+1/0)": {"HSE06, relaxed": 0.36}}, "correlation_energy_U,_the_second_electron's_level_less_the_first's_eV": {"HSE06, relaxed": -0.77}, "notes": ["In r²SCAN the level (+2/0) is under the valence edge, so that charge's holes would rather be in the band."], "note_on_the_runs": "A run of rough relaxations has up to four, with the time of all and the steps of the longest.", "run_times": ["rough r²SCAN relaxations of a search, in our DFT code, 25 runs (168 atoms): 183 to 2,341 s each on 4 vCPUs (AMD EPYC, Intel Xeon).", "relaxations with a learned potential, and not DFT (168 atoms): 8 s on one shared H100.", "r²SCAN relaxation and single point, in our DFT code (168 atoms): 514 s on 8 vCPUs (Intel Xeon).", "single points in HSE06, DD-PBE0, HISS, with the search for lower states, in our DFT code (168 atoms): 40 s on one H100.", "HSE06 relaxation and single point, in our DFT code, 2 runs (168 atoms): 27 to 59 s each on one H100.", "r²SCAN force constants by finite differences, in our DFT code, 2 runs (168 atoms): 526 to 805 s each on 8 vCPUs (Intel Xeon).", "r²SCAN relaxation and single point, in our DFT code (168 atoms): 13 s on one H200.", "rough r²SCAN relaxations of a search, in our DFT code (168 atoms): 44 s on 8 vCPUs (AMD EPYC).", "single points in HSE06, DD-PBE0, HISS, with the search for lower states, in our DFT code (168 atoms): 37 s on one H200.", "HSE06 relaxation and single point, in our DFT code (168 atoms): 21 s on one H200.", "single points in r²SCAN, HSE06, DD-PBE0, HISS, with the search for lower states, in our DFT code (168 atoms): 123 s on one H200.", "single points in HSE06, with the search for lower states, in our DFT code (168 atoms): 37 s on one H200."]}